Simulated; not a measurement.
{"formula": "MgZnSe2", "space_group": "R3m", "property": "point defect", "of": {"defect": "Zn on Se's site", "site": ["Se", "3a", 0, 0, 0.1279]}, "method": {"name": "HSE06 supercell at one k-point, with the atoms held where r²SCAN+rVV10 left them after a search in PBEsol, and corrected for its size", "program": "VASP 6.6.1, with our DFT code for the band gap and the permittivities, and pydefect 0.10.1 for the correction"}, "notes": ["Charges from +2 to −4 were calculated, in a supercell of 48 atoms whose images lie 10.8 Å apart. There, at one mean-value k-point, away from Γ, VASP relaxed 24 defect structures with PBEsol, and then, with r²SCAN+rVV10, the best at each charge that the defect held. A relaxation stops, often at its first step in the second functional, once it is predicted to gain under 4 meV more in the first or 8 meV in the second, and that gain is counted. One that runs out of steps may have up to 50 meV left. The size correction (after Kumagai and Oba) uses a static permittivity of 7.7 to 8.2 by axis. Of two sites it is on the one that is lowest at a charge of −4, by 1.90 eV in PBEsol. Its other charges were started only there, and on another site its levels may differ.", "Only the nearest neighbours are listed, so longer bonds may be left out.", "The remaining notes are on the crystal's structure and ground state.", "The gap in r²SCAN+rVV10 is typically 20 to 30% too narrow, by our tests."], "caution": "Some of these results are doubtful; see the notes after them.", "structure": {"cell": {"a": 4.084, "c": 20.106}, "sites": [["Mg", "3a", 0, 0, 0], ["Zn", "3a", 0, 0, 0.5001], ["Se", "3a", 0, 0, 0.1279], ["Se", "3a", 0, 0, 0.6216]], "relaxed_in": "r²SCAN+rVV10", "starting_structure": "a calculated one from the Alexandria database"}, "values": {"host_band_gap_eV": 2.77, "stable_charges": [2, 1, 0, -1], "transition_levels": [{"charges": "+2/+1", "above_valence_band_eV": 1.53, "below_conduction_band_eV": 1.23}, {"charges": "+1/0", "above_valence_band_eV": 1.87, "below_conduction_band_eV": 0.9}, {"charges": "0/-1", "above_valence_band_eV": 2.59, "below_conduction_band_eV": 0.18}]}, "ground_state": {"method": "r²SCAN+rVV10", "program": "our DFT code", "energy_above_hull_meV_per_atom": 32, "magnetic_order": "none"}, "notes_on_the_results": {"notes": ["VASP then ran HSE06 on five of the defect's structures and on the perfect cell, with the atoms held. Those are the states that were stable in r²SCAN or might become so, and the hybrid hasn't tested any other charge. The valence-band top is the perfect cell's highest level, moved by r²SCAN's step from its k-point to the true top, and the gap of 2.8 eV is HSE06's by our DFT code.", "As the Fermi level rises through the gap, the defect's charge goes from +2 to +1, then 0, then −1. (+2/+1) lies 1.53 eV above the valence-band top and 1.23 eV below the conduction-band bottom. (+1/0) lies 1.87 eV above the valence-band top and 0.90 eV below the conduction-band bottom. (0/−1) lies 2.59 eV above the valence-band top and 0.18 eV below the conduction-band bottom.", "Counting from the valence-band top, the study from r²SCAN+rVV10's energies, in the same gap, has (+2/+1) at 1.34 eV; (+1/0) at 1.75 eV; (0/−1) at 2.42 eV.", "At a charge of −1, with one unpaired electron and 64% of the atoms' spin on three Zn, it has 3 Zn at 2.38 to 2.42 Å and 1 Mg at 2.67 Å, where Se had 3 Zn at 2.48 Å and 1 Mg at 2.57 Å, and lies 0.4 Å off the site, and one Zn atom has moved 0.7 Å off its site. At a charge of 0, it has 3 Zn at 2.39 to 2.74 Å and 1 Mg at 2.80 Å, where Se had 3 Zn at 2.48 Å and 1 Mg at 2.57 Å, and lies 0.5 Å off the site, and one Zn atom has moved 0.7 Å off its site. At a charge of +1, with one unpaired electron and 67% of the atoms' spin on three Zn, it has 3 Zn at 2.52 to 2.99 Å and 1 Mg at 3.00 Å, where Se had 3 Zn at 2.48 Å and 1 Mg at 2.57 Å, and lies 0.4 Å off the site. At a charge of +2, it has 3 Zn at 2.75 to 2.83 Å and 3 Se at 3.10 Å, where Se had 3 Zn at 2.48 Å and 1 Mg at 2.57 Å (of which 1 Mg is now 3.82 Å away), and lies 1.1 Å off the site.", "HSE06 often makes so wide a gap too narrow, by a few tenths of an eV or, in the widest, by over 2 eV, so levels may lie further from one edge or both than is given, and one just inside the true gap may be missed.", "The remaining notes are on the crystal's structure and ground state.", "Another structure of this formula, one from Alexandria in space group Pna2_1, lies 8 meV per atom below the crystal."], "on_the_method": {"known_error": "This sort of defect wasn't checked systematically, but donors' levels deeper than 0.1 eV were 0.3 eV from measured ones on average, and anion vacancies' 0.5 eV."}}, "run_times": {"this_property": ["Our DFT code, r²SCAN single point, 2 runs (4 atoms): 5 s (108 k-points) and 8 s (500 k-points) on 4 vCPUs (AMD EPYC).", "Our DFT code, r²SCAN single point with band energies, 2 runs (4 atoms, 108 k-points): 4 s (bands at 3 k-points) and 6 s (bands at 68 k-points) on 4 vCPUs (AMD EPYC).", "Our DFT code, HSE06 single point (4 atoms, 108 k-points): 12 s on 16 vCPUs (AMD EPYC).", "Our DFT code, r²SCAN single point with band energies (4 atoms, 196 k-points, bands at 4 k-points): 4 s on 4 vCPUs (AMD EPYC).", "Our DFT code, r²SCAN DFPT Γ-point phonons, permittivity and Born charges with their ground state (4 atoms, 196 k-points, further k-points of its own for the field's response): 30 s on 4 vCPUs (AMD EPYC).", "pydefect, finite-size charge corrections, 31 runs: 2 to 3 s each on 4 vCPUs (AMD EPYC), summing to 69 s.", "Its runs, timed or not, include those on the perfect crystal, and the semilocal search for the defect's structures."]}}